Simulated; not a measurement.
{"material": "I4/m Nb₅Te₄(110) on I4/m Ti₅Te₄(110)", "family": "joints between two conductors", "design": {"substrate": "Ti5Te4", "film": "Nb5Te4", "fit": 1}, "method": "One abrupt interface between two stoichiometric slabs in vacuum, at 0 K, with the film strained to the substrate. Indices are on the axes of each space group's standard setting. Each crystal was relaxed beforehand in r²SCAN+rVV10 in VASP. The learned potential PET-MAD ranked its faces and endings, and with D3 chose the arrangement, and but for magnetic metals and some other magnets set the film's thinning and inner displacements and each slab's far face, which DFT holds as they are. r²SCAN+rVV10 in our DFT code (PAW, 480 eV, dipole correction) relaxed up to 6 Å on each side of the interface, and the same atoms of each slab alone, for up to three pairs of endings. The values are those of the pair with the highest work of separation less the cost of its two cuts, which is the potential's less what the bare slabs gain in DFT.", "check_against_measurements": {"summary": "The works were compared with published values for 30 pairs. The 6 pairs of solid elements, whose values rest on estimated surface energies, were 0.27 J/m² off (root mean square), but the 24 of a metal on a carbide, nitride or boride, mostly measured as liquid drops and then raised by 28% (the median by which the solid metals' calculated surface energies exceed their liquids' measured surface tensions), were 1.3 J/m² too high on average, and their differences hardly beat predicting none (1.15 against 1.26 J/m²). The work functions of 41 faces, nearly all of elements, were 0.31 eV off, and 0.11 eV too low on average. Works between other compounds, and the distance, are unchecked. About a fifth of the library was added after this comparison: most of its magnets, ordered alloys and semimetals, every crystal of over 24 atoms, and those with Pr, Nd or a noble gas.", "properties": {"work of separation": {"bar": "missed, with an error in a change of 1.18 J/m², against a bar of 0.45 and 1.44 for predicting no change", "least_change_taken_as_resolved": "1.45 J/m²"}, "contact potential": {"bar": "missed, with an error in a change of 0.41 eV, against a bar of 0.30 and 0.82 for predicting no change", "least_change_taken_as_resolved": "0.45 eV"}}}, "warnings": ["Nothing tests how far the two crystals would react in time, or whether this interface could be grown. Other faces, endings or oxygen contents can give very different values."], "substrate": {"formula": "Ti5Te4", "space_group": "I4/m", "lattice_lengths_A": [10.152, 10.152, 3.738], "face": "(110)", "cells_in_the_ending": 1, "outer_planes_before_relaxing": "TiTe, Te at 0.8 Å, Ti at 2.0 Å, Ti at 2.4 Å", "on_the_relaxed_bare_face": "each element's outermost atom lies at a depth of 0.0 Å for Te and 0.5 Å for Ti", "bare_work_function_eV": 3.8}, "film": {"formula": "Nb5Te4", "space_group": "I4/m", "lattice_lengths_A": [10.336, 10.336, 3.685], "face": "(110)", "cells_in_the_ending": 1, "outer_planes_before_relaxing": "NbTe, Te at 0.9 Å, Nb at 2.0 Å, Nb at 2.5 Å", "on_the_relaxed_bare_face": "each element's outermost atom lies at a depth of 0.0 Å for Te and 1.1 Å for Nb", "note": "The lattice lengths are the unstrained crystal's, and the bare levels the strained film's.", "bare_work_function_eV": 4.05}, "fit": "2 cells of Nb₅Te₄(110) on 2 of Ti₅Te₄(110), with [001] along [1-1-1], in 53.7 Å² and 72 atoms; the film is strained by +0.7% and −1.1% in the plane and +0.4% along its normal", "values": {"work_of_separation_J_per_m2": 0.71, "shortest_distance_across_A": 2.74, "contact_potential_eV": 0.25}, "standard_errors": {}, "definitions": {"work_of_separation_J_per_m2": "The energy to part the interface into two relaxed slabs, with the film still strained.", "shortest_distance_across_A": "The shortest distance between an atom of the substrate and one of the film.", "contact_potential_eV": "The film's work function less the substrate's, on the bare faces that join."}, "search": ["the learned potential PET-MAD, with D3's dispersion, relaxed 32 placings, and has a work of separation of 0.95 J/m² for this one", "Ti₅Te₄ ends, before relaxing and in one cell of its face, in TiTe, Te at 0.8 Å, Ti at 2.0 Å, Ti at 2.4 Å", "Nb₅Te₄ ends, before relaxing and in one cell of its face, in NbTe, Te at 0.9 Å, Nb at 2.0 Å, Nb at 2.5 Å"], "other_endings": [], "bonding": "shortest distance across 2.74 Å (Te–Ti, the film's atom first); contacts within 1.17 times their covalent radii and 0.7 Å of both atoms' shortest: Te–Ti 3.7 per nm² at 2.74–2.83 Å, Nb–Te 3.7 per nm² at 2.87–3.21 Å, Nb–Ti 1.9 per nm² at 3.48 Å", "structure": {"cell_A": [[-1.869, 7.179, 0.0], [-7.475, 0.0, 0.0], [0.0, 0.0, 40.32]], "symbols": "Te Ti Te Ti Ti Ti Te Ti Te Te Ti Te Ti Ti Ti Te Ti Te Te Ti Te Ti Ti Ti Te Ti Te Te Ti Te Ti Ti Ti Te Ti Te Te Nb Te Nb Nb Nb Te Nb Te Te Nb Te Nb Nb Nb Te Nb Te Te Nb Te Nb Nb Nb Te Nb Te Te Nb Te Nb Nb Nb Te Nb Te", "substrate_atoms": 36, "positions_from_the_learned_potential_A": [[-1.87, 5.59, 6.89], [-1.87, 0.38, 7.42], [-7.48, 2.4, 7.67], [-7.47, 4.89, 8.86], [-5.61, 7.14, 9.38], [-1.87, 2.22, 9.75], [-1.87, 4.72, 10.92], [-7.48, 6.72, 11.54], [-7.48, 1.59, 11.74], [-7.48, 5.59, 14.07], [-7.48, 0.45, 14.27], [-1.87, 2.45, 14.86], [-1.94, 4.98, 16.1], [-3.78, 7.16, 16.47], [-7.46, 2.28, 16.89], [-7.44, 4.83, 18.06], [-1.87, 6.83, 18.52], [-1.96, 1.64, 18.74], [-5.61, 5.59, 6.89], [-5.61, 0.38, 7.42], [-3.74, 2.4, 7.67], [-3.74, 4.89, 8.86], [-1.87, 7.14, 9.38], [-5.61, 2.22, 9.75], [-5.61, 4.72, 10.92], [-3.74, 6.72, 11.54], [-3.74, 1.59, 11.74], [-3.74, 5.59, 14.07], [-3.74, 0.45, 14.27], [-5.61, 2.46, 14.82], [-5.52, 4.95, 16.08], [-5.56, 0.05, 16.43], [-3.77, 2.38, 16.84], [-3.72, 4.78, 18.3], [-5.59, 6.74, 18.86], [-5.55, 1.64, 18.75], [-4.52, 4.75, 33.43], [-2.09, 3.46, 32.72], [-7.07, 2.19, 32.6], [-4.66, 2.8, 31.29], [-2.97, 5.16, 30.76], [-7.8, 3.92, 30.39], [-5.36, 4.53, 29.15], [-2.91, 3.26, 28.6], [-7.84, 1.99, 28.31], [-4.08, 2.92, 26.1], [-1.54, 1.65, 25.8], [-7.48, 3.96, 25.34], [-5.11, 4.67, 23.99], [-3.34, 6.86, 23.63], [-7.28, 2.16, 23.18], [-4.82, 2.76, 21.92], [-3.39, 5.1, 21.33], [-8.37, 3.77, 21.16], [-3.58, 1.16, 33.43], [-3.03, 7.05, 32.72], [-8.0, 5.78, 32.6], [-5.59, 6.39, 31.29], [-2.03, 1.57, 30.76], [-6.86, 0.33, 30.39], [-4.43, 0.94, 29.15], [-3.84, 6.85, 28.6], [-8.78, 5.58, 28.31], [-5.02, 6.51, 26.1], [-2.47, 5.24, 25.8], [-6.55, 0.38, 25.26], [-4.05, 0.92, 23.99], [-2.45, 3.43, 23.61], [-8.13, 5.64, 23.21], [-5.88, 6.3, 21.67], [-2.36, 1.37, 21.57], [-7.3, 0.13, 21.24]], "relaxed_positions_A": [[-1.87, 5.59, 6.89], [-1.87, 0.38, 7.42], [-7.48, 2.4, 7.67], [-7.47, 4.89, 8.86], [-5.61, 7.14, 9.38], [-1.87, 2.22, 9.75], [-1.87, 4.72, 10.92], [-7.48, 6.72, 11.54], [-7.48, 1.59, 11.74], [-7.48, 5.59, 14.07], [-7.48, 0.45, 14.27], [-1.87, 2.44, 14.88], [-1.93, 5.0, 16.09], [-3.81, 7.17, 16.5], [-7.49, 2.32, 16.91], [-7.46, 4.87, 18.07], [-1.96, 6.82, 18.57], [-1.98, 1.66, 18.76], [-5.61, 5.59, 6.89], [-5.61, 0.38, 7.42], [-3.74, 2.4, 7.67], [-3.74, 4.89, 8.86], [-1.87, 7.14, 9.38], [-5.61, 2.22, 9.75], [-5.61, 4.72, 10.92], [-3.74, 6.72, 11.54], [-3.74, 1.59, 11.74], [-3.74, 5.59, 14.07], [-3.74, 0.45, 14.27], [-5.63, 2.46, 14.85], [-5.56, 4.98, 16.08], [-5.57, 0.04, 16.43], [-3.77, 2.37, 16.85], [-3.74, 4.77, 18.25], [-5.55, 6.74, 18.86], [-5.59, 1.62, 18.75], [-4.41, 4.69, 33.5], [-1.98, 3.4, 32.79], [-6.96, 2.13, 32.66], [-4.55, 2.74, 31.36], [-2.86, 5.1, 30.83], [-7.68, 3.86, 30.46], [-5.25, 4.47, 29.22], [-2.8, 3.2, 28.67], [-7.73, 1.93, 28.38], [-3.97, 2.86, 26.17], [-1.43, 1.59, 25.87], [-7.37, 3.9, 25.37], [-5.02, 4.65, 24.03], [-3.23, 6.82, 23.68], [-7.18, 2.11, 23.2], [-4.7, 2.69, 21.96], [-3.34, 5.11, 21.42], [-8.35, 3.68, 21.19], [-3.47, 1.1, 33.5], [-2.92, 6.99, 32.79], [-7.89, 5.72, 32.66], [-5.48, 6.33, 31.36], [-1.92, 1.51, 30.83], [-6.75, 0.27, 30.46], [-4.32, 0.88, 29.22], [-3.73, 6.79, 28.67], [-8.66, 5.52, 28.38], [-4.9, 6.45, 26.17], [-2.36, 5.18, 25.87], [-6.43, 0.33, 25.29], [-3.95, 0.81, 24.01], [-2.34, 3.3, 23.69], [-8.05, 5.57, 23.25], [-5.86, 6.2, 21.62], [-2.28, 1.21, 21.58], [-7.22, 0.08, 21.25]], "largest_force_eV_per_A": 0.051}, "run_times": ["structure search with the learned potential PET-MAD and D3 (72 atoms): 143 s on 16 vCPUs (AMD EPYC).", "r²SCAN+rVV10 relaxation of a slab in our DFT code, 3 runs (36 to 72 atoms): 24 to 109 s each on 16 vCPUs (AMD EPYC).", "r²SCAN+rVV10 single point of a slab in our DFT code, 3 runs (36 to 72 atoms): 27 to 172 s each on 16 vCPUs (AMD EPYC, Intel Xeon)."]}